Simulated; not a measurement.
{"formula": "NdTe2", "space_group": "P4/nmm", "property": "relaxed structure and ground state", "method": {"name": "AM05", "program": "VASP 6.6.1", "in_general": "The crystal is relaxed with density functional theory in VASP, a plane-wave PAW code, using AM05, a GGA functional, with spin. DFT starts from a learned potential's guess (PET-MAD or PET-OMat) where that lies near the starting structure, and from the starting structure too where the guess goes far. A few collinear magnetic orders are tried wherever a moment survives, and the relaxation keeps the starting symmetry unless such an order lowers it. All this is at 0 K, for perfectly ordered crystals, without zero-point energy, spin–orbit coupling, a Hubbard U or long-range dispersion forces. VASP gives the energies, forces and stresses, and our own optimiser moves the atoms and the cell, with the stress corrected for the finite cutoff.", "caveats": ["Holding 4f in the core can leave false steps in formation energy against La and Lu, which keep it in the valence. We haven't measured them in AM05. A frozen 4f shell overstates the lanthanides' contraction. In our r²SCAN tests against measured cells, insulators' volumes were typically 2% too large with Pr or Nd and 1 to 2% too small with Dy to Tm, against 0.5% too large with Y, La or Lu.", "Our PAW files hold the 4f electrons of Nd in the core, as those of a trivalent ion, so its 4f moments and levels are left out unless a method treats that shell by name."]}, "notes": ["Nd is calculated as trivalent, with its 4f electrons held in the core, so their moment and levels are left out.", "Holding 4f in the core can leave false steps in formation energy against La and Lu, which keep it in the valence. We haven't measured them in AM05. A frozen 4f shell overstates the lanthanides' contraction. In our r²SCAN tests against measured cells, insulators' volumes were typically 2% too large with Pr or Nd and 1 to 2% too small with Dy to Tm, against 0.5% too large with Y, La or Lu."], "structure": {"origin_choice": 2, "cell": {"a": 4.433, "c": 9.067}, "sites": [["Nd", "2c", 0.25, 0.25, 0.2718], ["Te", "2a", 0.75, 0.25, 0], ["Te", "2c", 0.25, 0.25, 0.6302]], "relaxed_in": "AM05", "starting_structure": "a calculated one from the Materials Project", "before_relaxation": {"space_group": "P4/nmm", "origin_choice": 2, "cell": {"a": 4.514, "c": 9.171}, "sites": [["Nd", "2c", 0.25, 0.25, 0.2721], ["Te", "2a", 0.75, 0.25, 0], ["Te", "2c", 0.25, 0.25, 0.6297]]}}, "values": {"volume_Å3_per_atom": 29.69, "density_g_per_cm3": 7.45, "formation_energy_eV_per_atom": -1.272, "band_gap_eV": 0.0, "magnetic_order_without_4f_moments": "none"}, "notes_on_the_results": {"notes": ["Relaxed NdTe₂: space group P4/nmm, 6 atoms in the primitive cell, 29.69 Å³ per atom, 7.45 g/cm³", "Neighbours: Nd has 9 Te (1 at 3.25, 4 at 3.26 and 4 at 3.31 Å). Te1 has 4 Te at 3.13 Å and 4 Nd at 3.31 Å. Te2 has 5 Nd (1 at 3.25 and 4 at 3.26 Å).", "Formation energy: −1.272 eV per atom, from double hcp Nd (space group P6_3/mmc) and trigonal Te (space group P3_121).", "Magnetism: no moments. No lower state came from starting with parallel spins. Nd's 4f moment is left out, since its 4f electrons are held in the core.", "Band gap (AM05): none, so it is a metal. The density of states at the Fermi level, averaged over about 0.1 eV, is 0.19 per eV per atom."]}, "run_times": {"this_calculation": ["The learned potential PET-OMat, first guess at the structure, which DFT may not use (6 atoms): 10 s on 4 vCPUs (AMD EPYC).", "VASP, AM05 single point, 4 runs (6 atoms): from 17 s (128 k-points, light settings) to 27 s (294 k-points) on 16 vCPUs, summing to 82 s.", "The learned potential PET-OMat, finite-difference Hessian to precondition DFT's relaxation, 2 runs (6 atoms): 8 to 9 s each on 4 vCPUs (Intel Xeon).", "VASP, AM05 relaxation, 2 runs (6 atoms, 3 steps): 65 s (128 k-points) and 73 s (294 k-points) on 16 vCPUs.", "VASP, AM05 single point with band energies (6 atoms, 294 k-points, bands at 72 k-points): 44 s on 16 vCPUs (Intel Xeon).", "Together these used 72 vCPU-minutes."]}}